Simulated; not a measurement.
{"fragment": "SiI", "formula": "SiI", "face": "tetragonal WSi₂(112)", "about": "Part of a network of reactions for the thermal atomic layer deposition of WSi2 on itself. The slab was cut from the crystal at rev-vdW-DF2's lattice (a = 3.226, c = 7.858 Å), and is 8.4 Å thick, with its lowest 57% of atoms held and Si outermost. In rev-vdW-DF2 it had the lowest surface energy of 19 endings of 9 low-index faces that aren't polar, each in its smallest cell, at chemical potentials midway between those of the film's equilibria with its two neighbouring solids. In rev-vdW-DF2's tests of this slab with Cl, CO and an adatom, a finer k-mesh than the energies' moved an energy of adsorption by up to 0.005 eV (0.3%), a wider cell (where the site was the same) by 0.04 eV (2.4%), and more held layers by 0.09 eV (5.5%), where the percentages are of those energies' mean size. Its outer atoms shift off their symmetric places, in patterns that lie within 0.02 eV a cell of one another. The film is taken to be this form of the crystal, though it may grow in another, or be amorphous.", "method": "Plane-wave PAW DFT. rev-vdW-DF2 made the structures and vibrations, from starts that learned potentials proposed, and r²SCAN+rVV10, optB88-vdW and RPBE are single points on those structures. optB88-vdW is close kin to rev-vdW-DF2, so their agreement shows little, and RPBE has no dispersion, so it binds large fragments too weakly. A star marks what is adsorbed. Each fragment is alone in its cell on a clean face, where a film that grows is crowded and rough. Energies are electronic, with no zero-point energy unless they say so. The slab is W24Si60, with its lowest 48 atoms held, in a cell of 1.24 nm² by 25 Å, with a dipole correction. Its k-mesh is 2×2 shifted for structures and 3×3 for energies, which are extrapolated from a Gaussian smearing of 0.2 eV. Each energy had a search for lower electronic states. rev-vdW-DF2's also tested for a magnet, and the other methods have spin only where it found one. Free molecules and solids were relaxed in rev-vdW-DF2 too, in cells and meshes of their own, and each method has one cutoff for them and the slab. Atoms count as bonded within 1.22 times the sum of their covalent radii plus 0.1 Å, and hollows of different stacking aren't told apart. Wavenumbers are with the slab held still, so by the reduced mass the stretch of a bond to one of its atoms is too low, by up to about half where that atom is much the lighter.", "search": "The learned potential PET-MAD relaxed 40 starts, which were made by docking it at random sites. It then tried 16 changes to the lowest. Another learned potential relaxed 48 more starts. DFT relaxed 4 of the proposed structures. Its state came from none of those searches' starts, but from a second search or a saddle's descent.", "known_errors": ["Against 9 binding energies of H, O and small molecules on Ru, Rh and Ir, derived from measurements, the mean absolute error was 0.33 eV (29% of the mean size) in rev-vdW-DF2, 0.49 (43%) in r²SCAN+rVV10, 0.33 (29%) in optB88-vdW and 0.29 (25%) in RPBE. In rev-vdW-DF2, all of them were too strong. RPBE's error is mostly that of NH₃ and two alkanes, which it binds too weakly or not at all. In rev-vdW-DF2, 7 differences between them of over 0.2 eV (0.61 on average) were 25% off, and 100% had the right sign. So rev-vdW-DF2 missed our pass mark (0.2 eV and 25%, with differences under 50% off and 85% right in sign). Trends between faces are barely tested. No measured case had a halogen, a precursor or a large ligand, or was on Mo or a compound.", "A random 75 early fragments were searched again, about three times as hard and from another seed. In rev-vdW-DF2 that found a state over 0.1 eV lower (3% of a mean formation energy) in 6 of them, by at most 0.8 eV. The larger ones among them had had about 50 to 65 starts on PET-MAD, where later ones have 112."], "first_starts_that_became_something_else_on_PET-MAD": {"I* + Si*": 13}, "formation_energy_eV": {"reaction": "SiH4(g) + HI(g) → SiI* + 2.5 H2(g)", "rev-vdW-DF2": -1.26, "r²SCAN+rVV10": -1.3, "optB88-vdW": -1.2, "RPBE": -0.73, "range": "0.57 eV, 51% of their mean size (0.10 eV without RPBE)", "signs": "agree"}, "in_rev-vdW-DF2": {"bonded": "Si to 2 Si and 1 W", "bonds_to_the_slab_Å": {"Si1–Si(s)": [2.3, 2.31], "Si1–W(s)": [2.52]}, "own_bonds_Å": {"Si1–I2": 2.48}, "bader_charge_e": -0.08, "bader_charges_e": {"Si1": 0.36, "I2": -0.43}, "work_function_eV": {"clean": 4.63, "with_it": 4.67}, "d_band_centre_of_the_bonded_atoms_when_clean_eV": -0.31, "largest_move_of_a_slab_atom_Å": 0.52, "wavenumbers_cm-1": "23 24 103 206 316 439", "poses_and_their_eV_above_it_on_the_structures_mesh": [["Si to 2 Si and 1 W", 0.0], ["Si to 4 Si and 1 W", 0.04]], "structure_Å": "Si1 0.00 0.00 1.05; I2 -1.24 -0.21 3.19; W(s) -0.05 -1.17 -1.18; Si(s) -1.00 1.42 -0.46; Si(s) 2.12 0.30 0.20"}, "run_times": ["a search for a fragment's poses with the learned potential PET-MAD (86 atoms): 181 s on 16 vCPUs (AMD EPYC).", "relaxations with a learned potential, and not DFT (86 atoms): 9 s on one shared H100.", "rev-vdW-DF2 relaxation of a slab, 5 runs (84 to 86 atoms): 26 to 352 s each on 16 vCPUs (AMD EPYC, Intel Xeon).", "rev-vdW-DF2 single point on a slab, with a search for lower electronic states, 4 runs (84 to 86 atoms): 16 to 2,428 s each on 16 vCPUs (AMD EPYC, Intel Xeon).", "r²SCAN+rVV10 single point on a slab, with a search for lower electronic states, 2 runs (84 to 86 atoms): 82 to 128 s each on 16 vCPUs (AMD EPYC).", "optB88-vdW single point on a slab, with a search for lower electronic states, 2 runs (84 to 86 atoms): 29 to 66 s each on 16 vCPUs (AMD EPYC).", "RPBE single point on a slab, with a search for lower electronic states, 2 runs (84 to 86 atoms): 19 to 37 s each on 16 vCPUs (AMD EPYC).", "rev-vdW-DF2 force constants of an adsorbate by finite differences in the DFT code (86 atoms): 122 s on 16 vCPUs (AMD EPYC)."]}